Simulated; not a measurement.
{"series": "The intrinsic stacking fault on (1 1 1) in fcc Ni(1−x)Fe(x)", "what_changes": "the composition", "about": "These values are gathered from the members' own records, and the series may have further members that aren't given here. A pair of members is compared in the methods that have both. The methods disagree on it if two put it in opposite orders, each by more than any stated margin, and it's otherwise too close to tell if one is within that margin. Signs are counted likewise. A percentage is null where the mean size is within the margin. Agreement between methods doesn't show that they're right.", "quantities": [{"quantity": "the fault's energy, in mJ/m²", "methods_and_checks": ["The changes from the pure host missed their check against six measured alloys, of Cu, Ag, Ni and Ge. All fell, as measured, but five fell too far, and the median error was 91% (19 mJ/m²). In Cu that can take the energy below zero, where the measured ones stay positive. The one semiconductor was GeSi, whose measured change is within its own error. Real alloys needn't be random."], "members": [{"member": "x = 0"}, {"member": "x = 0.083"}, {"member": "x = 0.167"}, {"member": "x = 0.25"}, {"member": "x = 0.5"}]}]}